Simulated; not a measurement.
{"formula": "GdOAt", "space_group": "P4/nmm", "property": "magnetocrystalline anisotropy and orbital moments", "method": {"name": "r²SCAN with spin–orbit coupling, in the projected form, by second variation, and then self-consistently", "program": "dft", "known_error": "On insulators of Gd and Eu in our tests, the results that passed our checks missed the measured anisotropy by up to 0.4 meV for each such atom. r²SCAN has no unique form for spins that can tilt. On 60 random magnets with small cells, in the DFT code but with older PAW data and coarser k-meshes, the spin–orbit part in its multicollinear form, which we trust less, differed from the projected form's by a median of 21%, and had the other sign for 6."}, "notes": ["In the calculated order, spins are opposed in all of the Gd–Gd pairs at 3.59 Å and in none at 4.00 Å. The real crystal's pattern can be another.", "A half-filled f shell has next to no orbital moment, so its own anisotropy is small. In our tests on gadolinium and on compounds of it and of europium, the results that passed our checks missed the measured anisotropy by up to 0.4 meV for each such atom in insulators, in r²SCAN, and by up to 1.8 in metals, in PBEsol.", "The anisotropy is for 0 K, and includes the dipolar energy. We haven't tested the orbital moments against measurements.", "The remaining notes are on the crystal's structure and ground state.", "Nearly all the compounds of At from which the hull is built are copies of like elements' compounds, so a missing competing phase is likelier than usual.", "Spin–orbit coupling, left out unless a result names it, is strong in At. In our r²SCAN tests it raised four astatides' formation energies by 0.2 eV per At atom, lowered KAtF₄'s by as much, and narrowed the astatides' gaps by up to 0.9 eV.", "The gap in r²SCAN+rVV10 is typically 20 to 30% too narrow, by our tests.", "With spin–orbit coupling a gap in r²SCAN+rVV10 is usually too narrow, so it needn't be nearer the real one than the gap without.", "r²SCAN+rVV10 can choose the wrong magnetic order, or give one to a crystal that really has none."], "caution": "Some of these results are doubtful; see the notes after them.", "values": {"anisotropy_constant_MJ_per_m3": -0.41, "anisotropy_energy_meV_per_magnetic_atom": -0.19, "easy_plane_at_right_angles_to": "c", "direction_is_clear_of_the_known_error": false, "orbital_moments_μB": {"spins along c": {"Gd": 0.022, "At": 0.006}, "spins along [110]": {"Gd": 0.02, "At": 0.005}}}, "structure": {"origin_choice": 2, "cell": {"a": 4.003, "c": 9.485}, "sites": [["Gd", "2c", 0.25, 0.25, 0.116], ["O", "2a", 0.75, 0.25, 0], ["At", "2c", 0.25, 0.25, 0.6743]], "relaxed_in": "r²SCAN+rVV10", "starting_structure": "a guess, made by putting other elements into another crystal's structure, with its cell estimated from like compounds, by learned potentials and a fit to DFT's volumes"}, "ground_state": {"method": "r²SCAN+rVV10", "program": "dft", "energy_above_hull_meV_per_atom": 0, "magnetic_order": "antiferromagnetic"}, "notes_on_the_results": {"notes": ["Spin–orbit coupling is added to the collinear state by second variation, and then self-consistently. In r²SCAN the spin moments within atomic spheres are Gd ±6.85 μB. Without spin–orbit coupling, and on a rough k-mesh, the gap is about 2.9 eV. With the coupling, the narrowest in the self-consistent runs is 2.08 eV.", "The spins come out lying in the plane at right angles to c. Along c they cost 0.194 meV per magnetic atom more, so K = −0.41 MJ/m³. K is less than semilocal functionals can miss by for half-filled f shells, so which direction is easier isn't settled.", "In meV per magnetic atom, the energy along [110] less that along c is made of −0.001 from spin–orbit coupling in second variation, −0.010 from making it self-consistent and −0.182 from the dipolar fields between the atoms (without a sample's shape). Half the change in each element's spin–orbit energy is Gd +0.010, O +0.008, At −0.096. That splits what two elements cause together equally between them, and would add up to the first part if second order were exact. Here the shares add up to −0.078, which is far from it, so they are at best a rough guide to which element causes the anisotropy.", "Orbital moments are means over a site's atoms, projected on orthogonalised (Löwdin) atomic orbitals, in second variation, and positive where parallel to the atom's spin.", "The dipolar part is summed over the spin density of the run without spin–orbit coupling. It leaves out each atom's field on itself, taking an atom to be all the points that lie nearest to it. With touching spheres as the atoms, it would be −0.180 meV per magnetic atom, in place of −0.182.", "In its projected form, r²SCAN sees the spin density only along the direction that is being tested, so a tilt of the spins away from that direction has no exchange field.", "The finest k-mesh has 512 points, with a smearing of 0.05 eV. The directions are compared by their free energies at that smearing. The PAW data and the cutoff, of 594 eV, are the defaults of the DFT code."]}, "run_times": {"this_property": ["r²SCAN single point (6 atoms, 64 k-points, spin-polarised): 8 s on 8 vCPUs (Intel Xeon).", "NumPy and SciPy, dipolar sum over the spin density: 3 s on 8 vCPUs (Intel Xeon).", "r²SCAN single point with force-theorem magnetic anisotropy, continued from the converged state, 2 runs (6 atoms, 64 k-points, spin-polarised): 16 s and 38 s (512-point k-mesh for the non-self-consistent bands) on 8 vCPUs (Intel Xeon).", "r²SCAN+SOC single point, 2 runs (6 atoms, 512 k-points, non-collinear): 42 to 92 s each on 8 vCPUs (Intel Xeon).", "Together these used 27 vCPU-minutes."]}}